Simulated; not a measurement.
{"step": "Hf(N(CH3)2)2(NH)* → Hf(N(CH3)2)2N* + H*", "face": "HfN(100)", "about": "Part of a network of reactions for the thermal atomic layer deposition of HfN on itself. The slab was cut from the crystal at rev-vdW-DF2's lattice (a = 4.529 Å), and is 6.9 Å thick, with its lowest 50% of atoms held and Hf and N outermost. In rev-vdW-DF2 it had the lowest surface energy of 6 endings with the film's own formula, of 6 low-index faces that aren't polar, each in its smallest cell. In rev-vdW-DF2's tests of this slab with Cl, CO and an adatom, a finer k-mesh than the energies' moved an energy of adsorption by up to 0.02 eV (1.1%), a wider cell (where the site was the same) by 0.01 eV (0.6%), and more held layers by 0.07 eV (3.0%), where the percentages are of those energies' mean size. Its low work function can bring the program's warning of density in the vacuum, but 7.5 Å more vacuum moved the energies of NH₃, NH₂ and Br by at most 0.001 eV (0.1% of their binding). Vibrations are taken on a rigid slab, so by the reduced mass the stretch of a bond to one of its N, other than H's, can be a quarter or more too low.", "method": "Plane-wave PAW DFT in our DFT code. rev-vdW-DF2 made the structures and vibrations, from starts that learned potentials proposed, and r²SCAN+rVV10, optB88-vdW and RPBE are single points on those structures. optB88-vdW is close kin to rev-vdW-DF2, so their agreement shows little, and RPBE has no dispersion, so it binds large fragments too weakly. A star marks what is adsorbed. Each fragment is alone in its cell on a clean face, where a film that grows is crowded and rough. Energies are electronic, with no zero-point energy unless they say so. The slab is Hf40N40, with its lowest 40 atoms held, in a cell of 1.03 nm² by 27.5 Å, with a dipole correction. Its k-mesh is 2×2 shifted for structures and 3×3 for energies, which are extrapolated from a Gaussian smearing of 0.2 eV. Each energy had a search for lower electronic states. rev-vdW-DF2's also tested for a magnet, and the other methods have spin only where it found one. Wavenumbers are with the slab held still, so by the reduced mass the stretch of a bond to one of its atoms is too low, by up to about half where that atom is much the lighter. Reactants and products are each at their lowest found, and apart, from runs that aren't among those timed here. Atoms count as bonded within 1.22 times the sum of their covalent radii plus 0.1 Å, and hollows of different stacking aren't told apart.", "search": "The learned potential PET-MAD began 18 scans and 40 guesses with the bonds half made, and refined the lowest, which it also tried at 24 other places. Another learned potential climbed from 32 copies of the lowest tops. DFT tried 3 of the lowest paths, and a lower one may exist. Moves between sites and conformers are taken to be faster than the step. One calculator jumped between all these structures, which is the likely cause of any warning on its trajectory's energy.", "known_errors": ["Against 15 barriers of small molecules on Ru, Rh, Ir and NiAl, derived from measurements (three are those of functionals that match molecular beams, one of them RPBE), the mean absolute error was 0.41 eV (46% of the mean size) in rev-vdW-DF2, 0.50 (55%) in r²SCAN+rVV10, 0.35 (39%) in optB88-vdW and 0.16 (18%) in RPBE. On average rev-vdW-DF2 put the 7 from the gas 0.56 eV (77%) too low, the 5 splittings on the surface 0.29 eV (31%) too low and the 3 recombinations 0.28 eV (22%) too high. In rev-vdW-DF2, 29 differences between them of over 0.2 eV (0.87 on average) were 58% off, and 86% had the right sign. So rev-vdW-DF2 missed our pass mark (0.2 eV and 25%, with differences under 50% off and 85% right in sign). RPBE met it. Trends between faces are barely tested. No measured case had a halogen, a precursor or a large ligand, or was on Mo or a silicide.", "In all 26 whole reactions that were checked against tabulated enthalpies (of metal halides, carbonyls and RuO₄), all four methods put the way from the gaseous precursor to the film too far uphill, by a mean 1.6 to 1.9 eV a molecule (47% to 57% of the mean size). Their spread doesn't show this error, and how it's shared among the steps is unknown.", "A random 162 steps were searched again on PET-MAD alone, about three times as hard and from another seed. In rev-vdW-DF2 its top was over 0.1 eV lower (about 14% of a typical barrier) in 24, and that much higher in 11. Only 10 of the lower ones were converged saddles that lead to the products, and those were at most 0.5 eV lower.", "As a test of the program alone, VASP made r²SCAN+rVV10 single points on the same structures for 1099 steps of smaller fragments without spin. Its barriers differed from our DFT code's by a mean 0.004 eV (0.6% of their mean size), and by at most 0.03."], "outcome": "The top is a saddle that was converged on DFT's forces, with a negative curvature along its mode. DFT relaxations from its two sides gave the structures before and after it. Those could stop at 0.05 eV/Å, so either may be a shelf and no true minimum.", "top_above_the_reactants_eV": {"rev-vdW-DF2": 1.32, "r²SCAN+rVV10": 1.44, "optB88-vdW": 1.32, "RPBE": 1.41, "range": "0.12 eV, 9% of their mean size (0.12 eV without RPBE)"}, "reaction_energy_eV": {"rev-vdW-DF2": -0.07, "r²SCAN+rVV10": -0.19, "optB88-vdW": -0.2, "RPBE": -0.17, "range": "0.13 eV, 83% of their mean size (0.13 eV without RPBE)", "signs": "agree"}, "rates": {"about": "By transition-state theory, at kT/h over the highest in free energy of the top and the two sides, with no tunnelling, diffusion or count of equivalent paths. Where two fragments meet, a constant is per site, and is to be multiplied by both coverages. The adsorbate's atoms vibrate harmonically on a rigid slab, with imaginary modes and those under 50 cm⁻¹ raised to that, which understates the entropy of what is loosely bound.", "°C": [200, 300, 400], "forward": {"rev-vdW-DF2_zero_point_change_to_the_top_eV": -0.12, "rev-vdW-DF2_prefactor_over_the_top_at_300_°C_per_s": "3.3e+12", "log10_rate_constant_per_s": {"rev-vdW-DF2": [-0.3, 2.0, 3.6], "r²SCAN+rVV10": [-1.6, 0.9, 2.6], "optB88-vdW": [-0.2, 2.0, 3.6], "RPBE": [-1.2, 1.2, 2.9], "range": [1.4, 1.1, 1.0], "range_without_RPBE": [1.4, 1.1, 1.0]}}, "backward": {"rev-vdW-DF2_zero_point_change_to_the_top_eV": -0.03, "rev-vdW-DF2_prefactor_over_the_top_at_300_°C_per_s": "6.2e+12", "log10_rate_constant_per_s": {"rev-vdW-DF2": [-1.8, 0.8, 2.6], "r²SCAN+rVV10": [-4.4, -1.3, 0.8], "optB88-vdW": [-3.2, -0.3, 1.6], "RPBE": [-3.8, -0.9, 1.2], "range": [2.6, 2.1, 1.8], "range_without_RPBE": [2.6, 2.1, 1.8]}}}, "in_rev-vdW-DF2": {"apart": {"Hf(N(CH3)2)2(NH)*": "Hf to 4 Hf and 1 N; N to 1 Hf (×3)", "Hf(N(CH3)2)2N*": "Hf to 4 Hf and 1 N; N to 1 Hf (×3)", "H*": "H to 1 Hf"}, "along_the_path": {"before": {"eV_against_the_top_on_the_structures_mesh": -1.28, "parting_N20–H21_Å": 1.02, "bonded": "Hf to 4 Hf and 1 N; N to 1 Hf (×3)"}, "top": {"eV_against_the_top_on_the_structures_mesh": 0.0, "parting_N20–H21_Å": 1.52, "bonded": "Hf to 4 Hf and 1 N; N to 1 Hf (×3); H to 1 Hf"}, "after": {"eV_against_the_top_on_the_structures_mesh": -1.35, "parting_N20–H21_Å": 3.58, "bonded": "Hf to 4 Hf and 1 N; N to 1 Hf (×3); H to 1 Hf"}}, "at_the_top": {"bonds_to_the_slab_Å": {"Hf1–N(s)": [2.1], "Hf1–Hf(s)": [3.01, 3.16, 3.18, 3.35], "N6–Hf(s)": [2.38], "N15–Hf(s)": [2.39], "N20–Hf(s)": [2.06], "H21–Hf(s)": [2.02]}, "own_bonds_Å": {"Hf1–N6": 2.25, "C2–N6": 1.47, "N6–C7": 1.48, "Hf1–N15": 2.24, "C11–N15": 1.47, "N15–C16": 1.48, "Hf1–N20": 1.92}, "bader_charge_e": -1.01, "bader_charges_e": {"Hf1": 1.86, "C2": 0.31, "N6": -1.22, "C7": 0.29, "C11": 0.3, "N15": -1.22, "C16": 0.29, "N20": -1.29}, "work_function_eV": {"clean": 2.87, "with_it": 2.9}, "d_band_centre_of_the_bonded_atoms_when_clean_eV": 1.44, "largest_move_of_a_slab_atom_Å": 0.32, "wavenumbers_cm-1": "1335i 77 88 97 100 144 148 157 165 173 232 236 243 248 272 276 278 282 297 369 378 476 485 535 664 823 898 908 1023 1026 1069 1073 1096 1097 1115 1119 1146 1199 1204 1371 1373 1397 1398 1408 1411 1429 1431 1437 1438 1449 1451 2773 2782 2819 2835 2873 2882 2886 2888 2978 2985 3003 3015", "structure_Å": "Hf1 0.00 0.00 2.13; C2 3.14 0.12 2.92; H3 3.01 1.15 2.56; H4 3.10 0.13 4.03; H5 4.16 -0.23 2.65; N6 2.11 -0.76 2.35; C7 2.31 -2.10 2.93; H8 1.56 -2.81 2.54; H9 3.33 -2.48 2.72; H10 2.20 -2.08 4.04; C11 -1.78 2.55 2.96; H12 -0.89 3.08 2.59; H13 -1.74 2.51 4.06; H14 -2.68 3.16 2.70; N15 -1.87 1.20 2.38; C16 -3.03 0.53 2.98; H17 -2.94 0.46 4.08; H18 -3.12 -0.50 2.58; H19 -3.97 1.09 2.76; N20 -0.76 -1.76 2.18; H21 -0.45 -3.18 1.72; Hf(s) -2.03 1.19 -0.01; Hf(s) -0.97 -2.03 0.14; Hf(s) 1.11 2.26 -0.08; Hf(s) 2.14 -0.87 -0.02; N(s) 0.04 0.12 0.04"}}, "run_times": ["a search for a fragment's poses with the learned potential PET-MAD (101 atoms): 556 s on 16 vCPUs (AMD EPYC).", "a search for a step's saddles with the learned potential PET-MAD (101 atoms): 800 s on 16 vCPUs (Intel Xeon).", "rev-vdW-DF2 search for a saddle and its ends in our DFT code, with the learned potential PET-MAD choosing the steps, 2 runs (101 atoms): 828 to 1,686 s each on 16 vCPUs (AMD EPYC, Intel Xeon).", "rev-vdW-DF2 relaxation of a slab in our DFT code (80 atoms): 41 s on 16 vCPUs (AMD EPYC).", "rev-vdW-DF2 single point on a slab in our DFT code, with a search for lower electronic states, 3 runs (80 to 101 atoms): 36 to 605 s each on 16 vCPUs (AMD EPYC).", "r²SCAN+rVV10 single point on a slab in our DFT code, with a search for lower electronic states, 2 runs (80 to 101 atoms): 200 to 328 s each on 16 vCPUs (AMD EPYC, Intel Xeon).", "optB88-vdW single point on a slab in our DFT code, with a search for lower electronic states, 2 runs (80 to 101 atoms): 89 to 99 s each on 16 vCPUs (AMD EPYC, Intel Xeon).", "RPBE single point on a slab in our DFT code, with a search for lower electronic states, 2 runs (80 to 101 atoms): 96 to 116 s each on 16 vCPUs (AMD EPYC, Intel Xeon).", "searches for saddles and their ends with a learned potential, and not DFT (101 atoms): 17 s on one shared H100.", "rev-vdW-DF2 force constants of an adsorbate by finite differences in our DFT code, 4 runs (101 atoms): 833 to 1,408 s each on 16 vCPUs (Intel Xeon)."]}